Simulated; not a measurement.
{"material": "amorphous TiO₂", "defect": "electrons trapped by the film itself, singly and as a closed-shell pair", "method": "These results are calculated by density functional theory, in the hybrid HSE06 unless a key names another functional. The film is modelled by 6 periodic cells, with no surface, which were chosen from 8 for a low energy and a wide gap. First the learned potential PET-MAD-S 1.6 quenched them from the melt at about 50 K/ps, with springs to keep hot anions from pairing. r²SCAN then aged each by keeping whichever of over 100 local disturbances lowered it, and r²SCAN+rVV10 relaxed it to zero stress. Plain r²SCAN then relaxed its atoms once more. Each site is one cell, with the deepest trap that was found in it at each charge. A pair can lie elsewhere than a single carrier, or switch several bonds, so U needn't be one trap's. Our plane-wave PAW DFT code relaxed each charge at fixed volume and spin, first in r²SCAN (500 eV) from distorted starts and from the neighbouring charges' structures, and then in HSE06 (450 eV) from the best of those, at Γ. Spin–orbit coupling and zero-point motion are left out. Charged cells have Kumagai and Oba's correction, and vertical levels that of Gake et al., both in our own code, with the film's dielectric constants from perturbation theory in r²SCAN, at Γ in one to three of its cells. A carrier that is trapped away from the defect gets a point charge of its own, even in a neutral cell. With a distant carrier the correction is rough, and can be off by more than the error stated below.", "known_error": "In our tests, mostly on vacancies, H and main-group guests in oxides and nitrides, a site's thermodynamic level in HSE06 moved by 0.05 eV in VASP at the same structures (root mean square), by 0.2 in a cell four times as large, and by 0.2 with 60% more starts, which moved a mean of six sites by 0.1. Most hardly moved, and a few by 1 eV or more. Those starts moved HSE06's vertical levels by 0.4 eV, and formation energies in both HSE06 and r²SCAN by 0.2, apart from two sites in Si₃N₄. Where we compared them, HSE06's gaps of such cells lay from about 1.5 eV under measured ones (SiO₂ and AlN) to about 1 over (Nb₂O₅), so whether a level near an edge is in a real film's gap isn't settled.", "check_against_measurements": "In HSE06, eleven vertical levels in amorphous oxides were 0.9 eV from measured absorption, photoemission and detrapping energies (root mean square), which misses our bar of 0.6, though an absorption also has the attraction that these leave out. The error in a change was 1.2 eV, against 2.1 for predicting none. HSE06's thermodynamic levels in two silicate glasses failed against redox potentials in melts: under 80% of pairs were in order, and changes were worse than predicting none. A melt compensates each charge and these cells don't, and the errors follow the defect's charge, by about 1 eV for each unit.", "definitions": "A level is the Fermi level at which two relaxed charges are equal in energy, whatever barrier lies between them. A vertical level keeps the atoms of its first charge, and has no attraction between electron and hole. Each method's edges are its own highest filled and lowest empty levels of the same cell with nothing added. They can be tail states, and they and the film's own traps can lie on the miscoordinated atoms that a fast quench leaves. U is the level at which a charge gains an electron less that at which it loses one. A carrier counts as spread if under about half of it lies in a sphere of 15 atoms' volume. So small a cell can't hold a shallow, hydrogen-like state. A state with no unpaired electron is spin-restricted. Each method has its own state of each charge, which is the lowest that it found, except that one with a spread carrier has to be 0.7 eV lower to count. Charges that weren't tried can be lower, as the film itself can trap further carriers. A bond is any contact within 0.45 Å of the covalent radii's sum that no third atom bridges at over 80°. But two cations, or two anions, that have two N or O neighbours in common count as bonded only if they share a filled orbital near the gap. An atom's spin or share is that in its Voronoi cell. Where a state lists contacts between the film's cations, two that have an N or O neighbour in common appear only if they share a filled orbital near the gap. A real bond can be missing from that list.", "charges_tried": ["0", "−1", "−2"], "site": "3 of 6", "the_host_cells_atoms_by_number_of_bonds_in_r2scan": {"O": {"2": 15, "3": 51, "4": 6}, "Ti": {"5": 11, "6": 23, "7": 2}}, "structure_before_relaxing_made_from_the_r2scan_host": {"lattice_angstrom": [[10.487, 0.106, 0.014], [0.114, 10.981, 0.241], [0.017, 0.239, 10.713]], "positions_angstrom": {"O1": [6.76, 10.45, 10.22], "O2": [5.53, 4.83, 2.28], "O3": [4.77, 5.55, 10.15], "O4": [4.25, 8.07, 8.54], "O5": [6.57, 1.28, 1.33], "O6": [2.35, 3.66, 6.35], "O7": [2.44, 10.53, 4.53], "O8": [7.01, 5.62, 9.1], "O9": [0.89, 9.74, 0.11], "O10": [2.96, 9.18, 2.09], "O11": [5.14, 6.14, 7.32], "O12": [2.54, 11.28, 7.85], "O13": [1.26, 11.02, 2.43], "O14": [10.51, 5.24, 1.99], "O15": [5.25, 8.4, 5.93], "O16": [8.03, 5.24, 6.68], "O17": [10.33, 3.77, 10.89], "O18": [1.51, 1.32, -0.18], "O19": [10.34, 4.93, 7.31], "O20": [3.52, 6.74, 1.22], "O21": [10.3, 7.32, 6.8], "O22": [0.78, 2.41, 7.95], "O23": [7.03, 9.34, 4.1], "O24": [3.74, 6.77, 4.85], "O25": [6.07, 3.58, 7.82], "O26": [4.7, 3.18, 0.64], "O27": [0.74, 2.7, 3.22], "O28": [9.84, 6.08, 9.46], "O29": [2.83, 9.12, 6.83], "O30": [0.33, 7.08, 0.6], "O31": [8.21, 10.33, 1.95], "O32": [8.21, 3.77, 2.57], "O33": [4.35, 1.87, 6.59], "O34": [9.52, 1.55, 1.7], "O35": [2.28, 6.34, 6.64], "O36": [9.49, 0.78, 10.05], "O37": [1.32, 7.17, 3.48], "O38": [3.7, 0.89, 0.93], "O39": [1.83, 5.41, 9.43], "O40": [3.73, 10.24, 10.18], "O41": [3.15, 4.97, 3.31], "O42": [10.23, 10.97, 6.58], "O43": [1.46, 1.49, 5.5], "O44": [0.58, 9.13, 5.17], "O45": [6.75, 1.93, 5.93], "O46": [3.51, 2.12, 3.72], "O47": [2.32, 4.02, 0.86], "O48": [6.95, 8.31, 8.52], "O49": [8.75, 9.08, 10.48], "O50": [0.47, 4.95, 4.96], "O51": [6.54, 6.06, 4.81], "O52": [5.69, 9.83, 1.75], "O53": [7.14, 3.56, 0.11], "O54": [5.52, 7.39, 3.0], "O55": [8.14, 7.61, 2.1], "O56": [1.34, 7.93, 8.83], "O57": [5.59, 1.83, 9.49], "O58": [9.43, 2.62, 5.8], "O59": [5.1, 4.12, 5.14], "O60": [5.49, 11.17, 4.68], "O61": [5.88, 7.73, 0.26], "O62": [5.42, 10.62, 7.65], "O63": [3.34, 3.02, 9.01], "O64": [6.24, 2.22, 3.41], "O65": [7.73, 0.83, 7.91], "O66": [9.6, 9.26, 8.29], "O67": [8.37, 7.79, 5.57], "O68": [8.86, 3.25, 8.81], "O69": [8.22, 0.63, 4.18], "O70": [10.38, 9.05, 2.5], "O71": [9.11, 6.4, 3.88], "O72": [7.87, 10.01, 6.6], "Ti73": [10.1, 7.09, 2.41], "Ti74": [6.88, 0.27, 3.06], "Ti75": [0.61, 5.41, 10.81], "Ti76": [2.98, 2.71, 10.76], "Ti77": [8.49, 1.1, 5.98], "Ti78": [5.48, 0.38, 0.22], "Ti79": [4.95, 5.67, 3.89], "Ti80": [7.42, 7.51, 3.91], "Ti81": [9.43, 6.11, 5.74], "Ti82": [3.8, 7.49, 6.71], "Ti83": [4.58, 8.16, 1.65], "Ti84": [1.9, 1.37, 3.67], "Ti85": [1.07, 6.27, 8.04], "Ti86": [3.83, 9.94, 8.34], "Ti87": [7.85, 9.9, 8.75], "Ti88": [0.51, 3.39, 6.18], "Ti89": [2.47, 10.56, 0.81], "Ti90": [1.44, 9.22, 3.44], "Ti91": [6.04, 1.59, 7.64], "Ti92": [1.59, 10.61, 6.23], "Ti93": [5.01, 2.14, 4.78], "Ti94": [0.11, 8.61, 9.93], "Ti95": [6.15, 4.94, 6.49], "Ti96": [5.8, 7.1, 9.22], "Ti97": [2.7, 2.28, 7.46], "Ti98": [3.92, 4.97, 1.14], "Ti99": [9.79, -0.08, 1.13], "Ti100": [6.17, 9.84, 5.77], "Ti101": [9.58, 9.05, 6.4], "Ti102": [9.91, 3.35, 2.09], "Ti103": [5.78, 3.96, 9.72], "Ti104": [6.61, 3.27, 1.87], "Ti105": [2.11, 5.84, 4.5], "Ti106": [8.69, 4.97, 8.52], "Ti107": [7.34, 8.94, 0.95], "Ti108": [10.29, 2.3, 9.58]}}, "gap_in_hse06_ev": 4.27, "gap_in_r2scan_ev": 3.01, "levels": [{"charges": "0/−1", "above_valence_edge_in_hse06_ev": 3.56, "below_conduction_edge_in_hse06_ev": 0.71, "above_valence_edge_in_r2scan_ev": 2.82}, {"charges": "−1/−2", "above_valence_edge_in_hse06_ev": 3.98, "below_conduction_edge_in_hse06_ev": 0.28, "above_valence_edge_in_r2scan_ev": 3.08}, {"charges": "0/−2", "above_valence_edge_in_hse06_ev": 3.77, "below_conduction_edge_in_hse06_ev": 0.5, "above_valence_edge_in_r2scan_ev": 2.95}], "vertical_levels": [{"from_charge": "−1", "to_charge": "0", "above_valence_edge_in_hse06_ev": 2.62, "below_conduction_edge_in_hse06_ev": 1.65}, {"from_charge": "−2", "to_charge": "−1", "above_valence_edge_in_hse06_ev": 3.32, "below_conduction_edge_in_hse06_ev": 0.95}], "u_by_charge_in_hse06_ev": {"−1": 0.42}, "states_in_hse06": [{"charge": "0", "unpaired_electrons": 0, "lowest_of_the_charges_tried_at_fermi_levels": "below 3.56 eV", "unpaired_electrons_tried_in_either_method": [0], "starts": {"HSE06": 1, "r²SCAN": 2}, "largest_force_ev_per_angstrom": 0.03}, {"charge": "−1", "unpaired_electrons": 1, "carriers": "bound", "lowest_of_the_charges_tried_at_fermi_levels": "above 3.56 eV and below 3.98 eV", "correction_included_in_hse06_ev": 0.02, "atoms_with_most_spin": [{"atom": "Ti88", "spin": 0.55, "bonds": "O at 1.83, O at 1.98, O at 1.99, O at 2.03, O at 2.10, O at 2.23 Å"}, {"atom": "Ti97", "spin": 0.22, "bonds": "O at 1.85, O at 1.93, O at 1.96, O at 1.96, O at 1.96, O at 2.24 Å"}], "other_minima": [{"uncorrected_energy_over_this_in_hse06_ev": 0.07, "unpaired_electrons": 1}, {"uncorrected_energy_over_this_in_hse06_ev": 0.21, "unpaired_electrons": 1}, {"uncorrected_energy_over_this_in_hse06_ev": 0.27, "unpaired_electrons": 1}], "unpaired_electrons_tried_in_either_method": [1], "starts": {"HSE06": 6, "r²SCAN": 10}, "largest_force_ev_per_angstrom": 0.038, "relaxed_positions_of_atoms_that_moved_over_0.15_angstrom": {"O6": [2.43, 3.76, 6.11], "O24": [3.75, 6.58, 5.01], "O35": [2.31, 6.29, 6.84], "O40": [3.59, 10.18, 10.11], "O41": [3.22, 4.84, 3.46], "O55": [7.98, 7.64, 2.12], "O63": [3.25, 2.94, 8.89], "Ti73": [10.32, 7.07, 2.53], "Ti97": [2.6, 2.23, 7.31], "Ti105": [2.33, 5.24, 5.0]}}, {"charge": "−2", "unpaired_electrons": 0, "carriers": "bound", "lowest_of_the_charges_tried_at_fermi_levels": "above 3.98 eV", "correction_included_in_hse06_ev": 0.07, "shortest_new_or_shortened_unbridged_contacts_between_the_films_cations": ["Ti88–Ti97 at 2.49 Å"], "trapped_pairs": [{"what": "a pair of electrons", "mainly_on": [{"atom": "Ti88", "share": 0.34, "bonds": "O at 1.88, O at 2.00, O at 2.00, O at 2.04, O at 2.13, O at 2.19, Ti at 2.49 Å"}, {"atom": "Ti97", "share": 0.29, "bonds": "O at 1.93, O at 1.96, O at 1.99, O at 2.00, O at 2.00, O at 2.18, Ti at 2.49 Å"}]}], "unpaired_electrons_tried_in_either_method": [0], "starts": {"HSE06": 1, "r²SCAN": 26}, "largest_force_ev_per_angstrom": 0.022, "relaxed_positions_of_atoms_that_moved_over_0.15_angstrom": {"O6": [2.52, 3.78, 6.02], "O24": [3.77, 6.54, 5.0], "O35": [2.3, 6.27, 6.81], "O37": [1.38, 7.28, 3.39], "O38": [3.71, 0.85, 0.78], "O40": [3.56, 10.15, 10.1], "O41": [3.28, 4.89, 3.31], "O55": [7.99, 7.65, 2.12], "O63": [3.21, 2.99, 8.9], "Ti73": [10.33, 7.08, 2.52], "Ti97": [2.53, 2.23, 7.27], "Ti105": [2.34, 5.21, 4.94]}}]}